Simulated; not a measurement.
{"material": "amorphous SiO₂/largely crystalline HfO₂ with an oxide layer of 50% Li and 50% Lu", "family": "dipole layers between amorphous silica and largely crystalline hafnia", "design": {"dopant": "Li", "codopant": "Lu", "share": 50}, "added_cations_1e14_per_cm2": {"Li": 3.63, "Lu": 3.63}, "method": "Learned potentials made this structure. NEP89 quenched the two films, and PET-MAD relaxed them, and then, with every mass set to 25 u, melted the middle of the stack at 5000 K, held it at 3200 K for 4.5 ps, cooled it to 1400 K in 9 ps and then to 100 K, and relaxed it. r²SCAN at 500 eV (PAW, Γ point, dipole correction) then relaxed it for up to 12 steps, towards 0.12 eV/Å. Atoms tagged 0 stayed where the potentials put them, and those tagged 2 moved as one body. The undoped stacks' and crystalline oxides' values were calculated beforehand in the DFT code, with the same PAW files. A threshold shift is the vacuum step of a blank, which is the same stack with a layer of HfO₂, less this stack's.", "check_against_measurements": "This method missed its check: for six elements, differences between mean shifts were 0.32 V off, where 0.25 was allowed and predicting no change gives 0.44. That supports a large change's direction, and not its size. The other quantities are unchecked. No measured shift was compared for Li. No measured shift was compared for Lu.", "limits": "There is no silicon channel, gate metal or fixed charge, and the layer was put at the interface by hand. The potentials have no explicit long-range electrostatics. PET-MAD's energies favour large dipoles more than r²SCAN's do, so it probably exaggerates differences between layers. The slab's free faces can set its gap. The melt's height is fixed by an assumed volume for each oxide, which the added thickness mostly repeats.", "note": "This is one small glass. Its step scatters from glass to glass by 0.6 to 1.2 V, depending on the layer, so only the mean of many is a prediction. A state's shares are as the DFT code divides it among the atoms, and another division would give other shares.", "zero_of_the_shifts": "The blank only adds HfO₂ to HfO₂, which should shift nothing, yet its vacuum step lies 0.26 ± 0.05 V from that of the stack with no layer, for an unknown cause. So the zero of these shifts is unsure by about that much, and those from the blank were mostly more negative than the measured ones.", "threshold_shift_of_all_cells_V": {"mean": -0.632, "standard_error": 0.084, "cells": 128, "mean_from_the_stack_with_no_layer": -0.367}, "r2SCAN": {"vacuum_step_hafnia_less_silica_eV": -2.389, "slab_gap_eV": 3.355, "highest_filled_state_shares": {"O": 0.93, "Si": 0.04, "Hf": 0.0, "Lu": 0.0, "Li": 0.03}, "lowest_empty_state_shares": {"O": 0.39, "Si": 0.0, "Hf": 0.6, "Lu": 0.0, "Li": 0.0}, "threshold_shift_V": 0.83, "largest_force_left_eV_per_angstrom": 0.076, "dopants": {"Li": {"effective_coordination_number": 3.18, "oxygen_bond_angstrom": 1.957, "share_of_its_oxygens_on_Si": 0.54, "share_of_its_oxygens_on_Hf": 0.77}, "Lu": {"effective_coordination_number": 5.65, "oxygen_bond_angstrom": 2.248, "share_of_its_oxygens_on_Si": 0.38, "share_of_its_oxygens_on_Hf": 0.76}}, "Si_O_Si_bridges": 42, "oxygens_on_one_Si": 12, "O_O_bonds": 0}, "structure_from_the_learned_potentials": {"cell_angstrom": [10.5, 10.5, 28.0], "elements": "O O Si O O O O Si Si O O Si O O O Si O O Si Si Si O O Si O O O Si O O Si Si O O O O O Si Si O O O Si Si O O Si O O Si O O O O O O O O O Si O Si Si O O O O Si Si O O Si O Hf O Hf O Hf Hf O O Hf Hf O O O O Hf O O O O O O O Hf O Hf O Hf O Hf O O Hf O O Hf O O O Hf O Hf O O O O O Hf O O O Hf O O O O Hf Hf O Hf Hf Hf O O O Hf O O O O O Hf O O O Lu O O O Lu Li O Li Lu Li Li O Lu", "tags": "0111010001010011100100100000110011000100101011101110101000011010111101111122111211212222112221121111121221112222222211111211121212211212222112221111111111111111", "positions_angstrom": [[2.293, 9.936, 7.183], [7.931, 0.47, 9.728], [1.459, 0.185, 15.396], [2.65, 5.637, 10.695], [10.026, 10.475, 7.388], [6.038, 6.859, 13.119], [7.614, 9.796, 6.079], [3.198, 8.731, 6.588], [0.568, 2.601, 8.656], [5.099, 0.842, 13.275], [9.346, 1.275, 5.291], [5.409, 10.291, 12.098], [1.461, 1.271, 8.664], [9.196, 4.045, 5.422], [7.081, 4.7, 14.682], [6.554, 6.262, 9.768], [1.929, 6.559, 13.27], [6.15, 9.936, 8.235], [1.002, 10.329, 8.082], [5.028, 4.174, 11.589], [3.392, 6.002, 7.464], [3.493, 7.612, 7.741], [9.258, 5.63, 12.095], [0.441, 7.893, 5.788], [5.853, 1.203, 6.273], [0.282, 7.858, 7.43], [1.754, 5.787, 7.531], [6.083, 5.442, 6.73], [8.121, 6.547, 9.926], [5.368, 0.46, 10.642], [0.398, 6.431, 8.24], [9.341, 2.633, 6.212], [6.118, 4.94, 10.662], [3.954, 3.408, 10.646], [2.081, 8.043, 5.516], [0.166, 2.857, 7.114], [4.703, 9.292, 6.106], [2.95, 4.336, 9.738], [6.062, 10.117, 6.618], [10.09, 9.16, 5.207], [4.121, 5.075, 12.661], [6.029, 2.026, 8.734], [2.484, 5.37, 12.313], [9.2, 10.286, 5.983], [0.822, 9.439, 9.469], [1.554, 3.707, 9.292], [0.302, 9.474, 11.031], [9.614, 5.577, 7.644], [9.994, 0.378, 11.252], [5.698, 2.212, 13.884], [9.765, 2.445, 9.577], [6.267, 6.156, 8.173], [1.334, 9.288, 12.206], [4.55, 5.86, 6.263], [4.836, 2.96, 15.012], [10.116, 6.56, 5.276], [7.469, 5.895, 5.957], [5.995, 3.833, 6.734], [8.076, 2.392, 7.191], [6.375, 0.573, 9.377], [4.428, 8.956, 12.238], [9.087, 5.544, 6.068], [8.963, 1.417, 10.564], [3.85, 4.76, 8.434], [9.734, 8.187, 11.342], [1.608, 4.009, 12.435], [5.763, 7.476, 10.498], [9.443, 6.649, 10.862], [6.465, 2.39, 7.216], [8.117, 2.295, 11.567], [0.212, 6.4, 9.821], [5.804, 7.979, 12.048], [6.633, 4.636, 19.19], [8.553, 0.685, 18.585], [4.885, 0.586, 20.784], [8.377, 1.848, 22.363], [6.649, 10.207, 19.027], [1.599, 5.931, 18.65], [6.708, 3.264, 16.369], [6.623, 2.999, 22.792], [10.131, 5.1, 19.068], [3.085, 8.587, 16.961], [10.123, 4.433, 21.26], [8.187, 4.732, 17.031], [4.884, 5.835, 20.778], [10.13, 0.557, 22.737], [1.373, 0.591, 20.779], [4.879, 7.095, 22.36], [5.085, 4.814, 16.857], [5.33, 2.139, 17.476], [10.132, 8.248, 22.79], [8.38, 8.564, 20.976], [4.882, 8.562, 20.971], [4.906, 9.543, 17.149], [10.419, 4.933, 14.919], [4.878, 1.848, 22.363], [2.626, 4.5, 14.898], [4.921, 5.748, 18.662], [10.143, 9.804, 19.02], [8.234, 5.855, 18.681], [1.186, 7.486, 17.259], [1.374, 1.848, 22.361], [10.252, 7.564, 15.092], [1.374, 3.315, 20.97], [1.376, 7.098, 22.356], [3.089, 9.873, 19.104], [8.78, 7.371, 17.391], [0.956, 3.354, 14.165], [6.633, 0.557, 22.734], [4.876, 3.309, 20.968], [3.126, 5.806, 22.722], [10.13, 9.685, 21.263], [8.372, 5.841, 20.779], [3.125, 4.428, 21.258], [8.374, 3.314, 20.972], [1.368, 5.839, 20.776], [3.428, 7.132, 18.417], [3.194, 4.655, 19.152], [2.92, 1.794, 18.185], [10.127, 8.824, 16.656], [6.472, 7.171, 18.67], [3.127, 8.246, 22.788], [10.269, 1.894, 18.61], [4.736, 0.604, 18.575], [3.431, 7.112, 15.668], [6.627, 5.806, 22.736], [1.63, 4.832, 17.073], [6.627, 8.247, 22.793], [1.531, 6.16, 15.36], [6.632, 9.681, 21.265], [8.385, 0.59, 20.781], [1.343, 0.744, 18.757], [6.773, 8.571, 17.283], [6.625, 4.432, 21.262], [7.118, 2.024, 14.652], [10.124, 2.999, 22.79], [3.127, 0.556, 22.73], [8.378, 7.095, 22.364], [3.126, 2.997, 22.788], [2.59, 9.598, 15.02], [7.999, 2.155, 17.418], [1.379, 8.565, 20.966], [10.123, 5.807, 22.732], [3.13, 9.681, 21.263], [8.346, 9.867, 16.971], [6.754, 9.346, 12.226], [10.396, 10.325, 15.143], [3.381, 3.313, 16.654], [1.418, 10.112, 17.032], [1.811, 1.77, 15.295], [5.896, 3.235, 12.592], [5.124, 5.868, 14.746], [9.59, 3.419, 17.737], [6.588, 7.332, 15.788], [2.77, 8.865, 13.164], [8.28, 3.85, 12.881], [8.92, 1.046, 14.378], [0.321, 7.946, 13.11], [9.728, 2.605, 13.779], [8.513, 6.133, 15.415]]}, "structure_after_r2SCAN": {"cell_angstrom": [10.5, 10.5, 28.0], "elements": "O O Si O O O O Si Si O O Si O O O Si O O Si Si Si O O Si O O O Si O O Si Si O O O O O Si Si O O O Si Si O O Si O O Si O O O O O O O O O Si O Si Si O O O O Si Si O O Si O Hf O Hf O Hf Hf O O Hf Hf O O O O Hf O O O O O O O Hf O Hf O Hf O Hf O O Hf O O Hf O O O Hf O Hf O O O O O Hf O O O Hf O O O O Hf Hf O Hf Hf Hf O O O Hf O O O O O Hf O O O Lu O O O Lu Li O Li Lu Li Li O Lu", "tags": "0111010001010011100100100000110011000100101011101110101000011010111101111122111211212222112221121111121221112222222211111211121212211212222112221111111111111111", "positions_angstrom": [[2.293, 9.936, 7.183], [7.979, 0.475, 9.67], [1.869, 0.386, 15.237], [2.758, 5.728, 10.599], [10.026, 10.475, 7.388], [6.448, 6.917, 13.0], [7.614, 9.796, 6.079], [3.198, 8.731, 6.588], [0.568, 2.601, 8.656], [5.419, 0.871, 13.317], [9.346, 1.275, 5.291], [5.65, 10.335, 12.111], [1.461, 1.271, 8.664], [9.196, 4.045, 5.422], [7.403, 4.838, 14.556], [6.65, 6.305, 9.731], [2.189, 6.733, 13.158], [6.15, 9.936, 8.235], [1.002, 10.329, 8.082], [5.171, 4.229, 11.504], [3.392, 6.002, 7.464], [3.493, 7.612, 7.741], [9.388, 5.701, 12.127], [0.441, 7.893, 5.788], [5.853, 1.203, 6.273], [0.282, 7.858, 7.43], [1.754, 5.787, 7.531], [6.083, 5.442, 6.73], [8.206, 6.637, 9.945], [5.453, 0.488, 10.665], [0.398, 6.431, 8.24], [9.341, 2.633, 6.212], [6.275, 4.94, 10.568], [4.026, 3.462, 10.652], [2.081, 8.043, 5.516], [0.166, 2.857, 7.114], [4.703, 9.292, 6.106], [2.974, 4.343, 9.736], [6.062, 10.117, 6.618], [10.09, 9.16, 5.207], [4.358, 5.268, 12.523], [6.029, 2.026, 8.734], [2.714, 5.524, 12.218], [9.2, 10.286, 5.983], [0.857, 9.418, 9.439], [1.573, 3.693, 9.322], [0.416, 9.506, 11.004], [9.614, 5.577, 7.644], [10.064, 0.373, 11.228], [5.98, 2.294, 13.828], [9.772, 2.466, 9.599], [6.267, 6.156, 8.173], [1.523, 9.382, 12.116], [4.55, 5.86, 6.263], [5.164, 3.059, 14.972], [10.116, 6.56, 5.276], [7.469, 5.895, 5.957], [5.995, 3.833, 6.734], [8.076, 2.392, 7.191], [6.41, 0.58, 9.359], [4.708, 8.982, 12.312], [9.087, 5.544, 6.068], [9.002, 1.381, 10.549], [3.85, 4.76, 8.434], [9.886, 8.213, 11.383], [1.853, 4.163, 12.383], [5.845, 7.517, 10.45], [9.537, 6.702, 10.873], [6.465, 2.39, 7.216], [8.177, 2.163, 11.648], [0.267, 6.396, 9.823], [6.069, 8.038, 11.974], [7.097, 4.884, 19.022], [9.01, 0.913, 18.395], [5.36, 0.854, 20.608], [8.852, 2.116, 22.187], [7.118, 10.435, 18.871], [2.069, 6.18, 18.486], [7.126, 3.466, 16.241], [7.098, 3.267, 22.616], [10.589, 5.351, 18.897], [3.535, 8.813, 16.746], [10.598, 4.702, 21.085], [8.581, 4.975, 16.844], [5.359, 6.104, 20.603], [10.605, 0.826, 22.561], [1.848, 0.86, 20.604], [5.354, 7.364, 22.184], [5.502, 5.037, 16.705], [5.806, 2.4, 17.437], [10.608, 8.517, 22.614], [8.855, 8.832, 20.801], [5.357, 8.831, 20.796], [5.349, 9.773, 16.972], [10.787, 5.106, 14.913], [5.353, 2.116, 22.187], [2.998, 4.703, 14.766], [5.391, 5.998, 18.49], [10.599, 10.044, 18.87], [8.695, 6.09, 18.48], [1.616, 7.704, 17.084], [1.85, 2.117, 22.186], [10.642, 7.749, 14.916], [1.849, 3.584, 20.795], [1.851, 7.367, 22.181], [3.545, 10.102, 18.953], [9.196, 7.599, 17.189], [1.258, 3.532, 14.121], [7.108, 0.826, 22.559], [5.352, 3.578, 20.792], [3.601, 6.074, 22.546], [10.605, 9.954, 21.088], [8.848, 6.11, 20.604], [3.6, 4.697, 21.082], [8.849, 3.583, 20.797], [1.843, 6.107, 20.601], [3.893, 7.364, 18.203], [3.67, 4.901, 18.986], [3.377, 1.984, 18.018], [10.549, 9.022, 16.457], [6.925, 7.419, 18.496], [3.602, 8.514, 22.612], [10.739, 2.118, 18.41], [5.198, 0.817, 18.415], [3.817, 7.317, 15.475], [7.103, 6.074, 22.56], [2.068, 5.037, 16.963], [7.102, 8.516, 22.618], [1.9, 6.354, 15.239], [7.108, 9.95, 21.09], [8.86, 0.859, 20.606], [1.794, 0.953, 18.576], [7.214, 8.79, 17.083], [7.101, 4.701, 21.087], [7.454, 2.19, 14.512], [10.6, 3.268, 22.614], [3.602, 0.825, 22.555], [8.854, 7.364, 22.188], [3.601, 3.266, 22.612], [3.006, 9.819, 14.833], [8.479, 2.384, 17.229], [1.854, 8.834, 20.79], [10.598, 6.076, 22.556], [3.605, 9.95, 21.087], [8.792, 10.093, 16.797], [7.014, 9.412, 12.1], [10.815, 10.515, 14.966], [3.778, 3.558, 16.574], [1.849, 10.302, 16.859], [2.181, 1.976, 15.201], [6.027, 3.304, 12.523], [5.438, 5.998, 14.601], [10.053, 3.65, 17.509], [6.966, 7.535, 15.629], [2.989, 8.955, 13.03], [8.47, 3.848, 12.804], [9.315, 1.121, 14.063], [0.62, 7.991, 13.0], [10.054, 2.777, 13.676], [8.862, 6.333, 15.159]]}, "run_times": ["melt and quench of 2 cells with the learned potential PET-MAD, 64 runs (160 atoms): 1,886 to 5,383 s each on 4 vCPUs (AMD EPYC, Intel Xeon).", "r²SCAN relaxation, 128 runs (160 atoms): 102 to 1,441 s each on 16 vCPUs (AMD EPYC, Intel Xeon).", "HSE06 single point, 4 runs (160 atoms): 375 to 519 s each on 16 vCPUs (AMD EPYC)."]}